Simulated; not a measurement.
{"formula": "RbCaGeBr5", "space_group": "C2/c", "property": "refractive index and optical absorption", "method": {"name": "r²SCAN+rVV10 by independent particles, moved to HSE06's gap, without excitons, local fields, phonons or spin–orbit coupling", "program": "dft", "known_error": "In our tests on 54 crystals with direct gaps over 1.2 eV, it missed the refractive index measured below the gap by 3% on average, while Abbe numbers were about a quarter too high, and absorption near the edge was often only half the measured."}, "notes": ["The onsets rest on HSE06's gap, which is too narrow in such halides, and leave out excitons, which lower a real edge and so take back part of that error. In our tests on five, that gap lay from 1.5 eV under the measured edge of absorption to 0.3 above it.", "Coordinates of k are in the reciprocal axes of the conventional cell.", "The remaining notes are on the crystal's structure and ground state.", "The gap of a halide in r²SCAN+rVV10 is typically 25 to 35% too narrow, by our tests."], "values": {"refractive_index_at_long_wavelengths": 1.88, "electronic_permittivity": 3.52, "refractive_index_at_589_nm": 1.94, "refractive_index_at_589_nm_by_polarisation": {"at 20° from c": 1.91, "along b": 1.91, "at 44° from a": 2.0}, "birefringence_at_long_wavelengths": 0.079, "birefringence_at_589_nm": 0.095, "abbe_number": 18, "onset_of_direct_absorption_at_1_per_μm_eV": 4.11, "onset_above_band_gap_eV": 0.07, "onset_of_direct_absorption_at_10_per_μm_eV": 4.26, "direct_absorption_at_589_nm_per_μm": 0, "efficiency_of_an_ideal_solar_cell_0.5_μm_thick_by_direct_absorption_percent": 0.0}, "structure": {"cell": {"a": 10.281, "b": 11.46, "c": 10.539, "beta": 114.44}, "sites": [["Rb", "4e", 0, 0.0873, 0.25], ["Ca", "4c", 0.25, 0.25, 0], ["Ge", "4e", 0, 0.4922, 0.25], ["Br", "4e", 0, 0.7891, 0.25], ["Br", "8f", 0.0264, 0.3401, 0.0839], ["Br", "8f", 0.2098, 0.0179, 0.0817]], "relaxed_in": "r²SCAN+rVV10", "starting_structure": "a calculated one from the Alexandria database"}, "ground_state": {"method": "r²SCAN+rVV10", "program": "dft", "energy_above_hull_meV_per_atom": 64, "magnetic_order": "none"}, "notes_on_the_results": {"notes": ["Every transition is moved up by 0.60 eV, which makes the least direct gap 4.10 eV, as in HSE06. The band gap in HSE06 is 4.04 eV, and without phonons nothing is absorbed between the two.", "The transition across r²SCAN+rVV10's least direct gap, at a point near k = (0.32, 0.4, −0.52), is weak: its Kane energy 2|p|²/m is 0.35 eV, as a mean over polarisations. The first transition at that point whose mean Kane energy is 1 eV or more lies 0.47 eV higher.", "Some polarisation reaches 1 per μm at 4.10 eV, and at 4.20 eV all of them do, a spread of 0.10 eV. The first polarisation lies at 4° from c and the last nearly perpendicular to the bc plane, 89° apart.", "Up to 11 eV, the mean ε₂, smoothed by 0.1 eV, has peaks of 3.9 at 4.8 eV, 3.5 at 6.3 eV and 3.7 at 7.6 eV."]}, "run_times": {"this_property": ["HSE06 single point with band energies (16 atoms, 12 k-points, bands at 6 k-points): 40 s on 16 vCPUs (Intel Xeon).", "r²SCAN+rVV10 single point with independent-particle optics (16 atoms, 32 k-points, 16-point k-mesh for the optics, 174 bands, k·p interpolation between the k-points): 1.7 min on 4 vCPUs (Intel Xeon).", "r²SCAN+rVV10 single point with independent-particle optics (16 atoms, 32 k-points, 1 k-point for the optics, 55 empty bands): 70 s on 4 vCPUs (Intel Xeon).", "Together these used 22 vCPU-minutes."]}}